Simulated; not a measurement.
{"formula": "Ca3Ir8B6", "space_group": "Fmmm", "property": "Mössbauer parameters", "of": {"nucleus": "193Ir"}, "method": {"name": "r²SCAN", "program": "dft", "known_error": "These runs use's own PAW data, which differ from the ground state's."}, "notes": ["Spin–orbit coupling is left out, which can move the gradients at and beside Ir. In our tests it moved some heavy elements' by next to nothing, and Bi's in Bi₂Se₃ by over half."], "structure": {"cell": {"a": 5.536, "b": 9.766, "c": 17.113}, "sites": [["Ca", "4a", 0, 0, 0], ["Ca", "8i", 0, 0, 0.1791], ["Ir", "8f", 0.25, 0.25, 0.25], ["Ir", "8i", 0, 0, 0.4139], ["Ir", "16j", 0.25, 0.25, 0.0848], ["B", "8h", 0, 0.3318, 0], ["B", "16m", 0, 0.1572, 0.3275]], "relaxed_in": "r²SCAN", "starting_structure": "a guess, made by putting other elements into another crystal's structure, and relaxing or resizing it with learned potentials"}, "values": {"sites": {"Ir1": {"isomer_shift_mm_per_s": 0.93, "quadrupole_splitting_mm_per_s": 4.45, "Vzz_1e21_V_per_m2": 28.8, "asymmetry": 0.04, "Vzz_axis": "along b"}, "Ir2": {"isomer_shift_mm_per_s": 0.15, "quadrupole_splitting_mm_per_s": 2.95, "Vzz_1e21_V_per_m2": 17.4, "asymmetry": 0.8, "Vzz_axis": "along a"}, "Ir3": {"isomer_shift_mm_per_s": -0.24, "quadrupole_splitting_mm_per_s": 1.95, "Vzz_1e21_V_per_m2": 12.6, "asymmetry": 0.19, "Vzz_axis": "at 84° to its shortest bond (to B)"}}, "mean_isomer_shift_mm_per_s": 0.15}, "ground_state": {"method": "r²SCAN", "program": "dft", "energy_above_hull_meV_per_atom": 0, "magnetic_order": "none"}, "notes_on_the_results": {"notes": ["The parameters are for atoms at rest. Velocities are for the γ ray of 73 keV. The splitting has the sign of eQVzz, for the ground level's tabulated quadrupole moment Q of +751 mb (Stone, IAEA, INDC(NDS)-0833, 2021). A site's number counts its element's sites in the structure's order.", "By Löwdin's projections in the DFT code, Ir1's d orbitals hold 7.85 electrons, and dxy + dx²−y² − (dxz + dyz)/2 − dz² is −0.38, with z along the axis of Vzz; Ir2's d orbitals hold 7.89 electrons, and dxy + dx²−y² − (dxz + dyz)/2 − dz² is −0.41, with z along the axis of Vzz; Ir3's d orbitals hold 7.90 electrons, and dxy + dx²−y² − (dxz + dyz)/2 − dz² is −0.43, with z along the axis of Vzz. These counts move charge from anions to cations, so they compare only between sites with like neighbours, and to about 0.03 electron. A positive imbalance makes Vzz more positive, but uneven p orbitals, which aren't counted, often outweigh it.", "The isomer shift is against Ir metal, from the density at the nucleus by a straight line that is fitted to the measured shifts of 7 sites. So few sites make the known error itself unsure, and five of them are complex ions, which we calculated in salts of our own choice."]}, "run_times": {"this_property": ["r²SCAN single point with electric field gradients (17 atoms, 960 k-points): 77 s on 4 vCPUs (Intel Xeon).", "r²SCAN single point with electric field gradients on a coarser k-mesh as a check (17 atoms, 375 k-points): 74 s on 4 vCPUs (Intel Xeon).", "r²SCAN single point (17 atoms, 375 k-points): 14 s on 16 vCPUs (AMD EPYC).", "Together these used 14 vCPU-minutes."]}}